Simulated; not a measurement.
{"formula": "Hf2V3Ru", "space_group": "R-3m", "property": "optical response and colour of a metal", "method": {"name": "r²SCAN", "program": "dft", "known_error": "In our tests on 21 metals, its reflectance near 633 nm missed the measured one by 4 percentage points in the median, but by 19 to 28 in copper, TiN and AuAl₂, and in an earlier test by 38 in VN."}, "notes": ["The spectrum is that of independent particles, without local fields or spin–orbit coupling. The free electrons' damping isn't calculated, but taken as 0.1 eV. The transitions between bands are smeared by 0.1 eV, and their lifetimes, which would smooth peaks and dips, are left out.", "A reflectance is a flat surface's at normal incidence, and the colour is that of its mirror reflection in daylight. They and ε are means over polarisations. The film is free-standing and has that mean ε, and the sunlight is AM1.5G. The sphere is far smaller than the wavelength, and a value for a range is a mean over photon energy.", "The lowest plasmon is taken as the first energy at which ε₁ rises through zero with an ε₂ under 2, or under 5 if that zero is sharp. The strongest peak of energy loss can lie far higher. Over 8 eV ε₁ often grazes zero, so the plasmon can be many eV wide, and another zero could have counted. Its energy hasn't been tested against measurement."], "caution": "The crystal's structure or ground state is in some doubt; see the notes after the results.", "structure": {"cell": {"a": 5.184, "c": 12.441}, "sites": [["Hf", "6c", 0, 0, 0.375], ["V", "9d", 0.5, 0, 0.5], ["Ru", "3a", 0, 0, 0]], "relaxed_in": "r²SCAN", "starting_structure": "a calculated one from the Alexandria database"}, "values": {"unscreened_plasma_energy_of_free_electrons_eV": 3.31, "least_unscreened_plasma_energy_over_polarisations_eV": 3.12, "polarisation_of_plasmon_and_onset": "along c", "lowest_plasmon_eV": 9.31, "interband_onset_eV": null, "reflectance_percent": {"450 nm": 60, "550 nm": 64, "633 nm": 69, "650 nm": 69}, "permittivity_at_633_nm": {"ε1": -11, "ε2": 40}, "interband_ε2": {"0.5 eV": 75, "0.75 eV": 60, "1 eV": 40, "1.25 eV": 40, "1.5 eV": 46, "2 eV": 37, "3 eV": 17, "5 eV": 8.9}, "plasmonic_quality_−ε1/ε2_at_633_nm": 0.27, "colour_CIELAB": {"L*": 84, "a*": 2, "b*": 4, "C*": 5}, "sunlight_absorbed_by_an_opaque_piece_percent": 36, "daylight_through_a_10_nm_film_percent": 14, "width_of_hyperbolic_range_eV": 0.0, "absorption_of_a_small_sphere_in_water_um2_per_um3": {"400 to 700 nm": 11, "700 to 1350 nm": 2.9}, "mean_interband_ε2_from_800_to_2500_nm": 50}, "ground_state": {"method": "r²SCAN", "program": "dft", "energy_above_hull_meV_per_atom": 0, "magnetic_order": "none"}, "notes_on_the_results": {"notes": ["The free electrons' plasma energy is 3.31 eV (3.1 across c and 3.7 along c). The plasmon is given for light polarised along c, where the crystal conducts best. That polarisation's ε₁ first rises through zero at 0.45 eV, but with an ε₂ of 95 that is too damped to count as a plasmon. The lowest zero that is sharp, or has little loss, is the plasmon at 9.31 eV.", "Up to 8 eV, the mean ε₂ of the transitions between bands has a local peak of 49 at 1.7 eV. For light polarised along c, the ε₂ of the transitions between bands is already over 1 at 0.3 eV, the lowest energy that is looked at, so no onset is given. A clear window, in which it stays under 1 just above the plasmon, is looked for only where the plasmon lies under 5 eV.", "At 633 nm, depending on the polarisation, it reflects 68% across c and 70% along c, a contrast of 2 points.", "The absorption of a small sphere of it in water has no strong, clear peak between 0.5 and 5 eV, but rises to 58 μm² per μm³ by 5 eV. The sphere's plasmon needs ε₁ near −3.5 and a small ε₂.", "From 0.68 eV to 0.96 eV, ε₁ is negative for one polarisation and positive for another. But to count as hyperbolic it has to be larger in size than ε₂ in both, and no such range is 0.05 eV wide. Within that stretch it comes nearest at 0.88 eV, where ε is 6.0 + 46i across c and −3.5 + 56i along c.", "The remaining notes are on the crystal's structure and ground state.", "Learned potentials relaxed some other structures of this formula and put them higher, and DFT didn't calculate them, so one may still be lower."]}, "run_times": {"this_property": ["r²SCAN single point with independent-particle optics (6 atoms, 676 k-points, 60 empty bands, k·p interpolation between the k-points): 36 min on 4 vCPUs (AMD EPYC)."]}}